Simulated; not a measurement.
{"what": "Modifying a surface, as before an etch: O replaced by S, on bare monoclinic ZrO₂(-111)", "coverage": "7 exchanges in the cell, which is 5.3 per nm², or 7/3 for each (1×1) cell of the unreconstructed face", "series": "The coverage changes, through 1, 2, 4, 7, 9 and 14 in the cell.", "method": "Plane-wave PAW DFT in our DFT code, with a smooth cutoff centred on 570 eV, a Γ-centred 2×2 mesh, a dipole correction, and Gaussian smearing of 0.02 eV, extrapolated to zero. Slabs and gases were relaxed in r²SCAN+rVV10. RPBE, rev-vdW-DF2 and HSE06 are single points on the r²SCAN+rVV10 structures and lattice, and of those only rev-vdW-DF2 has dispersion. The cell keeps the untreated lattice, so a modified layer can be strained. Energies have no zero-point, thermal or spin–orbit terms, and none is a barrier. Each slab's energy had a search for lower electronic states, spin-polarised ones included (a lighter one in HSE06). Each gas is the lowest of a few shapes, in each functional's own lowest spin, which needn't be the measured ground state.", "starting_surface": "Zr₃₆O₇₂, over 133.1 Å². The slab was cut from the bulk crystal, with 3 trilayers, of which the lowest is held. Its back is bare and relaxed.", "search": "Basin hopping with short anneals, on the learned potentials PET-MAD-XS and PET-MAD-S (1.6), which have no spin, tried 8,611 structures, with the added atoms on the surface, in its bonds and beneath it. The lowest structures on like materials were also tried here, first on a learned potential. The surface's own atoms could move, but none was added or lost beyond the exchange, which fixes only the net composition. A structure didn't count if a molecule had come off, if two like added atoms had bonded, if one lay among the held atoms, or if it stood over 6 Å above the starting top. DFT calculated 16 of them and relaxed 9, with PET-MAD-S choosing the optimiser's steps. The lowest in this cell needn't be the real surface's form, nor one that it can reach.", "known_errors": "This surface's values haven't been checked against measurements. On elemental metals, r²SCAN+rVV10 overbound 14 measured adatoms by a mean 12% of their bonds (0.41 eV), and RPBE erred by 5%. Against nine measured enthalpies of reactions among main-group gases, the bare electronic energies were off by a mean 2% (0.16 eV) in r²SCAN+rVV10, 8% in RPBE, 5% in rev-vdW-DF2 and 2% in HSE06. Against four of tungsten's fluorides, which also lack spin–orbit coupling, r²SCAN+rVV10 overbound by a mean 7% (0.9 eV). Removal energies haven't been checked against measurements, and aren't etch rates. They can jump by several eV between coverages, with how well the hole heals. Of about 1,600 whose remaining atoms another calculation also reached, a fifth were over 10% lower with the rest in its lowest known form. RPBE's removal energies can be far below the others'. In one test each on Si, TiN and HfO₂, relaxing the slabs in RPBE at its own volume raised them by 1, 5 and 19% (up to 0.65 eV), which closed under a fifth of that difference. A second search, twice as hard and from another seed, ended over 0.05 eV a cell above or below the first in 3 of 78 plain overlayers, and in 33 of 76 rebuilt layers. Those 33 differed by a median 3% of the mean reaction energy (0.04 eV), and four by over 10%. On the same structures and one k-point, VASP differed from our DFT code by a mean 0.7% in both 173 reaction energies (0.01 eV) and 100 removal energies (0.03 eV).", "lowest_structure_in_r²SCAN+rVV10": "The added atoms lie on the surface, and break none of its back bonds.", "reaction_energies_eV (negative is downhill)": [{"reaction": "O(surface) + H₂S(g) → S(surface) + H₂O(g)", "mean_from_the_starting_surface": {"r²SCAN+rVV10": 0.1, "RPBE": 0.28, "rev-vdW-DF2": 0.16, "HSE06": 0.07}, "methods_on_its_sign": "they agree", "mean_from_4_to_7_in_the_cell": {"r²SCAN+rVV10": 0.45, "RPBE": 0.66, "rev-vdW-DF2": 0.48, "HSE06": 0.46}}, {"reaction": "O(surface) + 1/2 S₂(g) → S(surface) + 1/2 O₂(g)", "mean_from_the_starting_surface": {"r²SCAN+rVV10": 1.76, "RPBE": 1.88, "rev-vdW-DF2": 1.82, "HSE06": 1.74}, "methods_on_its_sign": "they agree"}], "the_modified_layer": {"about": "All in r²SCAN+rVV10, as means over each group. For the surface's own atoms, two numbers are the values before and after the modification. Bonds are judged by distance. A back bond joins two of the starting surface's atoms, other than H and terminal groups, and counts as broken once it's 25% longer or another atom has gone into it. ICOHP (more negative for a stronger covalent bond, and not a bond energy) and the bond order ICOBI come from our DFT code's own, still provisional projection, and compare only between bonds of the same elements. Bader's charges are left out where their basins are in doubt. Löwdin's depend on the projection, and show only trends.", "added_atoms": [{"atoms": "5 S, bonded to 3 Zr", "height_over_those_Å": 1.46, "Bader_charge_e": -1.15, "Löwdin_charge_e": -0.5, "S–Zr": {"length_Å": 2.611, "range_Å": [2.48, 2.91], "ICOHP_eV": -3.52, "ICOBI": 0.65}}, {"atoms": "2 S, bonded to 2 Zr", "height_over_those_Å": 1.71, "Bader_charge_e": -1.05, "Löwdin_charge_e": -0.46, "S–Zr": {"length_Å": 2.474, "ICOHP_eV": -4.58, "ICOBI": 0.94}}], "lowest_and_highest_added_atom_over_the_starting_top_Å": [0.03, 0.58], "mean_distance_to_the_nearest_like_added_atom_Å": {"S": 3.39}, "the_surface's_atoms": [{"atoms": "5 Zr, bonded to 1 S of the added atoms", "rise_Å": -0.04, "Bader_charge_e": [2.65, 2.57], "change_of_Löwdin_charge_e": -0.13, "back_bonds_an_atom": {"before": 6.4, "kept": 5.4, "lost_in_the_exchange": 1.0}, "kept_back_bonds": {"to": "O", "length_Å": [2.166, 2.15], "ICOHP_eV": [-3.99, -4.07], "ICOBI": [0.531, 0.533]}}, {"atoms": "7 Zr, bonded to 2 S of the added atoms", "rise_Å": 0.01, "Bader_charge_e": [2.65, 2.51], "change_of_Löwdin_charge_e": -0.22, "back_bonds_an_atom": {"before": 6.1, "kept": 4.3, "lost_in_the_exchange": 1.9}, "kept_back_bonds": {"to": "O", "length_Å": [2.158, 2.132], "ICOHP_eV": [-4.07, -4.2], "ICOBI": [0.543, 0.552]}}], "broken_back_bonds_in_the_cell": 0}, "levels_eV": {"about": "The edges are the highest filled and lowest empty levels on the mesh, from the vacuum over the top face. The whole slab's are often states of its untreated back, so the upper half's take only levels with a third or more of their weight above about the starting slab's middle, and can jump by 1 eV or more as a level crosses that share. They are a thin slab's, which may be surface states, and aren't the bulk's ionisation energy or electron affinity.", "edges": {"r²SCAN+rVV10": {"before": {"whole_slab": [-6.85, -2.73], "upper_half": [-6.86, -2.73]}, "after": {"whole_slab": [-6.69, -4.23], "upper_half": [-6.69, -4.23]}}, "HSE06": {"before": {"whole_slab": [-7.54, -2.34], "upper_half": [-7.55, -2.34]}, "after": {"whole_slab": [-7.06, -3.87], "upper_half": [-7.06, -3.87]}}}, "rise_of_the_vacuum_level_over_the_held_atoms'_potential": {"r²SCAN+rVV10": 1.39, "RPBE": 1.35, "rev-vdW-DF2": 1.23, "HSE06": 1.41}}, "other_structures": {"others_that_r²SCAN+rVV10_relaxed_to_within_0.01_to_0.2_eV_a_cell": 0}, "structure": {"about": "Relaxed in r²SCAN+rVV10, in Cartesian Å, and without its 63 deepest atoms.", "cell": [[11.97, 0.0, 0.0], [-4.981, 11.115, 0.0], [0.0, 0.0, 28.0]], "added": ["S 1.24 10.26 11.39", "S 7.01 6.80 11.29", "S 0.82 3.49 11.24", "S 9.39 1.70 11.09", "S 3.84 5.30 11.06", "S -1.82 8.94 11.03", "S 0.27 0.11 10.84"], "others": ["O 3.94 9.07 10.32", "O 3.35 1.72 10.32", "O -2.30 5.40 10.31", "Zr -0.59 10.98 9.93", "O 0.84 7.40 9.87", "Zr -1.24 3.63 9.86", "Zr 5.05 7.29 9.85", "O 6.56 3.83 9.82", "Zr 5.05 10.60 9.64", "Zr 4.54 3.24 9.60", "Zr -1.17 6.91 9.54", "O 5.66 1.47 9.50", "Zr 1.83 5.59 9.48", "Zr -3.76 9.33 9.47", "Zr 7.58 2.04 9.41", "Zr 2.04 9.05 9.38", "Zr 1.54 1.81 9.33", "Zr 7.77 5.45 9.33", "O 6.23 8.92 9.28", "O -0.13 5.14 9.05", "O 8.12 0.06 8.84", "O 2.56 3.73 8.78", "O -3.14 7.42 8.78", "O -2.57 10.95 8.74", "O 3.15 7.17 8.72", "O 8.86 3.55 8.66", "O -0.34 2.39 8.48", "O 0.30 9.91 8.46", "O 5.99 6.21 8.42", "O 5.27 10.55 7.61", "O 4.64 3.08 7.59", "O -1.03 6.90 7.52", "O 7.31 1.98 7.24", "O -4.00 9.38 7.24", "O 1.68 5.67 7.23", "O 2.43 9.27 7.16", "O 1.80 1.88 7.14", "O 8.10 5.58 7.10"]}, "run_times": ["r²SCAN+rVV10 relaxation of the starting surface in our DFT code, with other functionals' single points (108 atoms): 527 s on 16 vCPUs (AMD EPYC).", "r²SCAN+rVV10 relaxations of a gas in our DFT code, with other functionals' single points, 4 runs (2 to 3 atoms): 143 to 800 s each on 8 vCPUs (AMD EPYC).", "relaxations with the treatment undone, on the learned potential PET-MAD-S (1.6): 464 s on 16 vCPUs (Intel Xeon).", "HSE06 single points in our DFT code, from r²SCAN+rVV10's states (108 atoms): 49 s on one H200.", "basin hopping on the learned potentials PET-MAD-XS and PET-MAD-S (1.6), 2 runs (108 atoms): 1,273 to 2,019 s each on 16 vCPUs (Intel Xeon).", "r²SCAN+rVV10 relaxations of a coverage's candidates in our DFT code, with other functionals' single points (108 atoms): 2,916 s on 16 vCPUs (Intel Xeon).", "relaxations with a learned potential, and not DFT (108 atoms): 1 s on one shared H100.", "HSE06 single points in our DFT code, from r²SCAN+rVV10's states (108 atoms): 55 s on one H100."]}